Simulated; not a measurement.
{"formula": "La5Pd5Pt2", "space_group": "C2/m", "property": "Bader charges", "method": {"name": "r²SCAN, with Bader's analysis of the density", "program": "our DFT code", "known_error": "In our tests on over 100 crystals, our DFT code's and VASP's mean charges of an element differed by 0.01 e in the median, and by about 0.3 e at most, in perchlorates, where our DFT code's match a calculation with all the electrons."}, "notes": ["Sites are numbered by element in the order of the structure's list, and are given only where an element's atoms differ by 0.05 e or more.", "A Bader charge is not an oxidation state: in a salt it's usually smaller, and in an alloy it also counts how the atoms share the space.", "Our own script averages the atoms' charges, and gives any maximum of the density on a bond between two like atoms of a non-metal or metalloid to those atoms.", "Electrons between the atoms, as in an electride, count as an atom's unless the density has a maximum there.", "The values leave out spin–orbit coupling."], "values": {"mean_charges_e": {"La": 1.51, "Pd": -1.01, "Pt": -1.25}, "charges_of_unlike_sites_e": {"La1": 1.59, "La2": 1.54, "La3": 1.43, "Pd1": -0.95, "Pd2": -0.83, "Pd3": -1.21}, "mean_basin_volumes_Å3": {"La": 22.1, "Pd": 25.4, "Pt": 25.5}}, "structure": {"cell": {"a": 15.846, "b": 4.143, "c": 11.437, "beta": 129.81}, "sites": [["La", "2a", 0, 0, 0], ["La", "4i", 0.1032, 0, 0.4148], ["La", "4i", 0.2047, 0, 0.8246], ["Pd", "2d", 0, 0.5, 0.5], ["Pd", "4i", 0.2758, 0, 0.3378], ["Pd", "4i", 0.4193, 0, 0.1455], ["Pt", "4i", 0.3665, 0, 0.7472]], "relaxed_in": "r²SCAN", "starting_structure": "a calculated one from the Alexandria database"}, "ground_state": {"method": "r²SCAN", "program": "our DFT code", "energy_above_hull_meV_per_atom": 78, "magnetic_order": "none"}, "run_times": {"this_property": ["Our DFT code, r²SCAN single point with Bader charges (12 atoms, 320 k-points): 27 s on 16 vCPUs (Intel Xeon)."]}}